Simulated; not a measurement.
{"formula": "K2Cd3Te4", "space_group": "Pnma", "property": "orbital make-up of the electronic states", "method": {"name": "r²SCAN+rVV10, with Löwdin's projections of the states", "program": "our DFT code", "known_error": "In our tests on 61 crystals, our DFT code and VASP agreed within 0.05 eV on a centre and 1 point on a share nine times in ten, but another choice of orbitals often changes a share by 10 to 60% of itself, and typically moves a centre by 0.1 eV, or by 0.3 for an early metal's d and 0.7 for a metal's p."}, "notes": ["Our DFT code projects the states on free atoms' orbitals, made orthogonal by Löwdin's method, and our own script averages over energy, so counts and shares are approximate.", "A shell's centre is the mean energy of the middle 80% of its filled states, over all its element's atoms, and its marks are the means around their 10% and 90% points. Its count includes its share of the bonds, so a formally empty shell has one too.", "In our tests against measurement (in arXiv:1505.05245 and arXiv:2007.11150), r²SCAN put the d states of Zn and Cd 1.6 to 3.2 eV too high.", "Energies are from the valence-band top, and states are counted down to −17 eV. A shell may have gaps between its marks, so its centre is a mean and needn't be a level. Weight in a distant band can pull a mark far out, and the centre too.", "The shares of the highest filled and the lowest empty state are means over any states that are degenerate with them. Those within 0.3 eV can differ, since a flatter band nearby can outweigh that state.", "These states are calculated without spin–orbit coupling, which would split Te 5p.", "The remaining notes are on the crystal's structure and ground state.", "The gap in r²SCAN+rVV10 is typically 20 to 30% too narrow, by our tests.", "With spin–orbit coupling a gap in r²SCAN+rVV10 is usually too narrow, so it needn't be nearer the real one than the gap without."], "caution": "Some of these results are doubtful; see the notes after them.", "structure": {"cell": {"a": 15.122, "b": 11.254, "c": 7.33}, "sites": [["K", "4a", 0, 0, 0], ["K", "4c", 0.0335, 0.25, 0.4758], ["Cd", "4c", 0.2985, 0.25, 0.7272], ["Cd", "8d", 0.2436, 0.0969, 0.1567], ["Te", "4c", 0.1346, 0.25, 0.9178], ["Te", "4c", 0.3571, 0.25, 0.3666], ["Te", "8d", 0.1315, 0.5306, 0.3872]], "relaxed_in": "r²SCAN+rVV10", "starting_structure": "a calculated one from the Materials Project"}, "values": {"filled_shells": {"K 3p": {"electrons_per_atom": 6.0, "centre_eV": -13.82, "lower_mark_eV": -13.9, "upper_mark_eV": -13.7}, "Cd 4d": {"electrons_per_atom": 10.0, "centre_eV": -8.14, "lower_mark_eV": -8.4, "upper_mark_eV": -7.8}, "Te 5s": {"electrons_per_atom": 1.9, "centre_eV": -10.28, "lower_mark_eV": -10.8, "upper_mark_eV": -7.2}, "Te 5p": {"electrons_per_atom": 5.1, "centre_eV": -1.54, "lower_mark_eV": -3.6, "upper_mark_eV": -0.4}}, "shares_within_0.3_eV_of_the_valence_band_top_percent": {"Te 5p": 95, "Cd 4d": 3, "the rest": 3}, "shares_within_0.3_eV_of_the_conduction_band_bottom_percent": {"Te 5s": 24, "Te 5p": 16, "the rest": 59}, "shares_of_the_highest_filled_state_percent": {"Te 5p": 95, "Cd 4d": 3, "the rest": 2}, "shares_of_the_lowest_empty_state_percent": {"Te 5s": 27, "Te 5p": 10, "the rest": 62}}, "ground_state": {"method": "r²SCAN+rVV10", "program": "our DFT code", "energy_above_hull_meV_per_atom": 0, "magnetic_order": "none"}, "notes_on_the_results": {"notes": ["The highest energy at which K 3p holds most of the states is −13.66 eV, and the next band begins 2.65 eV above that.", "The rest of the states lies in shells that aren't named, such as most elements' outer s, or in no orbital, as between the atoms. At the conduction-band bottom it is so large that the named shells are a poor description. Most metals' empty p shells aren't projected on, so their neighbours' counts and shares take in part of that weight.", "The remaining notes are on the crystal's structure and ground state.", "The ground state's band edges weren't searched for again with spin–orbit coupling, so its gap with that may be too wide."]}, "run_times": {"this_property": ["Our DFT code, r²SCAN+rVV10 single point with density of states (36 atoms, 36 k-points, 160-point k-mesh for the density of states): 8.0 min on 16 vCPUs (Intel Xeon)."]}}